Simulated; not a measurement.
{"formula": "Bi2O3", "space_group": "P6_3mc", "property": "relaxed structure and formation energy", "method": {"name": "r²SCAN", "program": "dft", "known_error": "On oxides and halides in our tests, it missed measured formation enthalpies by 0.07 eV per atom and volumes by 1% on average. Its competing phases and elements may have used any of our builds. Put on one zero, their energies agreed within 0.13 meV per atom in nine of ten, but about one magnetic run in fifty ended in another state."}, "notes": ["A learned potential took the relaxation's first steps, and DFT finished it. No distortion of lower symmetry was looked for, except any that an order of spins or orbitals brings, so the crystal may be unstable against one.", "The values with spin–orbit coupling rest on a further run, with no atom moved. All the others leave it out. In our tests on four compounds of Pb, formation energies lay 0.12 eV per atom below measured enthalpies on average without the coupling, and 0.03 below with it.", "The hull is built from a list of measured and predicted phases of these elements, in the same method. Most of those were relaxed by a learned potential and then loosely by DFT, which in a few left the potential's cell as it was.", "Without spin–orbit coupling, which lowers free atoms of Tl, Pb, Bi and Po, the cohesive energy is too high.", "A label such as Bi1 counts that element's sites, in the structure's order.", "The formation energy is relative to rhombohedral Bi and O₂ molecules.", "A real form can lie above another if it is made at high pressure or temperature. DFT can also misrank two forms, as r²SCAN puts rutile above anatase, and hcp Co above bcc.", "The gap in r²SCAN is typically 20 to 30% too narrow, by our tests.", "With spin–orbit coupling a gap in r²SCAN is usually too narrow, so it needn't be nearer the real one than the gap without."], "caution": "Some of these results are doubtful; see the notes after them.", "structure": {"cell": {"a": 7.692, "c": 5.952}, "sites": [["Bi", "2b", "1/3", "2/3", 0], ["Bi", "6c", 0.1748, 0.8252, 0.504], ["O", "6c", 0.1267, 0.8733, 0.1125], ["O", "6c", 0.4608, 0.5392, 0.7832]], "relaxed_in": "r²SCAN", "before_relaxation": {"source": "a calculated one from the Materials Project", "space_group": "P6_3mc", "cell": {"a": 7.671, "c": 5.926}, "sites": [["Bi", "2b", "1/3", "2/3", 0], ["Bi", "6c", 0.176, 0.824, 0.4988], ["O", "6c", 0.1278, 0.8722, 0.108], ["O", "6c", 0.4619, 0.5381, 0.7798]]}}, "values": {"formation_energy_eV_per_atom": -1.231, "energy_above_hull_meV_per_atom": 52, "cohesive_energy_eV_per_atom": 3.85, "band_gap_eV": 1.97, "gap_is_direct": false, "least_direct_gap_eV": 2.2, "density_g_per_cm3": 10.15, "volume_Å3_per_atom": 15.25, "magnetic_order": "none", "formation_energy_with_spin_orbit_eV_per_atom": -1.054, "band_gap_with_spin_orbit_eV": 1.82, "least_direct_gap_with_spin_orbit_eV": 2.03, "dimensions_of_bonding": 3, "is_polar": true, "nearest_neighbours_Å": {"Bi–O": 2.13}, "neighbours": {"Bi1": "6 O (3 at 2.13 and 3 at 2.83 Å) [BiO₃ trigonal pyramid; 3 more O at 3.22 Å]", "Bi2": "7 O at 2.18 to 2.81 Å", "O1": "4 Bi (2 at 2.18, 1 at 2.42 and 1 at 2.83 Å)", "O2": "5 Bi (1 at 2.13, 2 at 2.55 and 2 at 2.81 Å)"}, "shortest_distances_of_other_pairs_Å": {"Bi–Bi": 3.63}, "lowest_mixture_of_other_formulas": [{"formula": "Bi25O38", "space_group": "P1", "share_of_atoms": 0.995, "formation_energy_eV_per_atom": -1.247, "structure_is_from": "the Materials Project"}, {"formula": "Bi", "share_of_atoms": 0.005}], "energy_above_that_mixture_meV_per_atom": 9}, "measured": ["Measured on Bi2O3 (phase not stated): band gap 2.8 eV (300 K, direct).", "Measured on Bi2O3 (β, tetragonal, P-421c): band gap 2.58 eV.", "Measured on Bi2O3 (cubic): band gap 2.9 eV (300 K, approximate).", "Measured on Bi2O3 (β): band gap 2.75 eV (powder, particles about 150 nm).", "Measured on Bi2O3 (P21/c): cohesive energy 3.61 eV per atom (heats of formation).", "Measured on Bi2O3 (P21/c): cohesive energy 1735.6 kJ/mol, or 3.5977 eV per atom (298 K, enthalpy of atomisation at 298.15 K).", "Measured on Bi2O3 (bismite, P21/c): density 9 g/cm³.", "Measured on Bi2O3 (α (bismite), P21/c): density 9.371 g/cm³ (298 K, X-ray density).", "Measured on Bi2O3 (P21/c): formation enthalpy -573.9 kJ/mol.", "Measured on Bi2O3 (α (bismite), P21/c): formation enthalpy -573.9 kJ/mol (298 K).", "Measured on Bi2O3 (P-421c): volume 16.91 Å³/atom (diffraction).", "Measured on Bi2O3 (P-421c): volume 16.88 Å³/atom (diffraction)."], "notes_on_the_results": {"notes": ["Through its 6 O, Bi1 shares edges with 9 Bi, and corners with 3 Bi (Bi–O–Bi 88°). Through its 7 O, Bi2 shares edges with 9 Bi, and corners with 7 Bi.", "The crystal lies 52 meV per atom above another structure of this formula, a measured one (COD 1526458) in space group P2_1/c. That structure has a formation energy of −1.284 eV per atom and 16.7 Å³ per atom, and is listed with 20 atoms in its primitive cell. On its own mesh of k-points, that structure's gap is 2.8 eV in r²SCAN.", "The relaxed crystal is itself among the listed phases, one from the Materials Project, and the Materials Project or the COD lists a sample in its space group.", "No moments survive from a start with parallel spins.", "The band gap is indirect, from M to Γ. The least direct gap lies at Γ."]}, "run_times": {"relaxation_and_ground_state": ["r²SCAN single point, 3 runs (20 atoms): from 13 s (36 k-points) to 25 s (175 k-points) on 4 vCPUs (AMD EPYC), summing to 59 s.", "r²SCAN relaxation (20 atoms, 36 k-points, 6 steps): 23 s on 4 vCPUs (AMD EPYC).", "r²SCAN single point with band energies (20 atoms, 36 k-points, bands at 41 k-points): 10 s on 16 vCPUs (AMD EPYC).", "r²SCAN single point with band energies (20 atoms, 36 k-points, bands at 8 k-points): 16 s on 4 vCPUs (AMD EPYC).", "r²SCAN+SOC single point with band energies, 2 runs (20 atoms, 36 k-points): 21 s (bands at 9 k-points) and 23 s (with a search for the band edges over many further k-points) on 16 vCPUs (AMD EPYC).", "Together these used 21 vCPU-minutes."]}}